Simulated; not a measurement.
{"material": "amorphous Sb₃₄Ge₁₅Se₅₁", "nominal_atomic_percent": {"Ge": 15.0, "Sb": 34.0, "Se": 51.0}, "how_its_cells_were_made": "A learned potential (a NEP) cooled 6 melts of about 100 atoms (starting temperature 1200 K) at 0.7 K/ps, under 0.3 GPa, and another, PET-MAD, annealed them. VASP, in r²SCAN+rVV10 without spin, then relaxed each glass's atoms and volume at 0 K. The melts were cooled under a load, which was chosen to bring six trial glasses near their measured densities. So fast a quench leaves more disorder than a real glass has, and the composition may really crystallise or unmix.", "cell": "Number 3 of 6. One cell's values scatter about the glass's.", "atoms_in_the_cell": {"Ge": 15, "Sb": 34, "Se": 51}, "structure": {"method": "A learned potential's quench, last relaxed in r²SCAN+rVV10 by our DFT code.", "cubic_cell_side_angstrom": 14.456, "positions_angstrom": {"Ge": [[9.77, 4.58, 6.64], [0.02, 9.89, 12.87], [2.76, 5.55, 1.43], [10.45, 0.14, 1.45], [3.59, 12.57, 9.1], [3.4, 4.37, 10.33], [6.11, 12.4, 6.98], [13.82, 8.13, 10.14], [10.26, 7.17, 3.77], [0.4, 13.88, 2.36], [0.73, 8.75, 6.82], [3.79, 12.67, 2.89], [2.48, 5.95, 5.28], [3.99, 1.33, 7.74], [2.1, 10.94, 10.16]], "Sb": [[2.36, 3.87, 12.71], [7.33, 11.98, 0.57], [1.41, 8.88, 1.94], [11.37, 5.99, 11.94], [5.87, 9.08, 9.27], [4.49, 5.52, 13.82], [6.31, 5.09, 8.21], [1.83, 7.86, 12.8], [8.34, 4.13, 14.09], [7.24, 0.04, 13.62], [8.45, 10.28, 12.98], [8.49, 8.98, 6.31], [8.8, 8.15, 0.49], [11.81, 9.85, 12.6], [3.17, 1.14, 12.49], [12.75, 1.09, 8.45], [11.82, 0.43, 4.24], [7.59, 11.39, 8.97], [5.97, 9.09, 12.2], [14.12, 12.12, 5.86], [12.24, 12.95, 9.67], [14.03, 4.77, 8.22], [9.93, 0.95, 7.83], [11.24, 4.21, 2.85], [6.11, 13.94, 3.15], [6.47, 9.74, 3.12], [0.63, 0.43, 13.72], [5.83, 13.12, 10.49], [8.33, 4.95, 10.27], [11.61, 11.53, 7.23], [0.23, 2.93, 0.82], [3.13, 2.2, 5.27], [11.56, 2.0, 12.1], [4.66, 0.75, 0.45]], "Se": [[5.5, 1.7, 4.29], [10.33, 6.94, 6.19], [5.0, 2.74, 9.48], [8.02, 2.83, 11.79], [14.02, 1.75, 3.12], [0.61, 6.47, 0.87], [3.88, 11.63, 6.91], [6.18, 0.24, 7.73], [4.96, 6.12, 10.52], [3.29, 12.91, 0.58], [13.88, 5.63, 10.93], [3.86, 10.37, 3.49], [13.46, 7.34, 7.76], [7.92, 7.54, 8.64], [3.24, 9.12, 0.11], [14.1, 10.48, 0.71], [2.88, 7.83, 6.76], [2.5, 3.25, 2.1], [14.15, 9.53, 4.89], [10.13, 13.37, 6.14], [11.37, 8.74, 10.31], [11.68, 4.04, 13.78], [6.34, 7.85, 1.33], [6.3, 8.2, 5.32], [8.91, 5.39, 2.91], [12.37, 6.55, 2.97], [14.14, 1.72, 11.64], [0.39, 4.96, 5.37], [11.99, 7.57, 13.89], [7.18, 12.26, 4.9], [10.48, 4.26, 8.88], [0.91, 11.93, 11.9], [2.25, 0.07, 8.84], [2.85, 8.74, 10.49], [3.42, 6.92, 3.28], [0.37, 10.54, 8.41], [8.36, 1.37, 1.15], [2.09, 13.7, 4.19], [7.68, 3.85, 6.13], [5.89, 3.73, 0.58], [12.86, 12.57, 3.51], [4.93, 11.48, 12.34], [9.89, 14.03, 10.03], [9.65, 9.39, 3.66], [4.35, 4.48, 5.58], [8.26, 6.57, 12.91], [11.41, 14.37, 13.63], [11.56, 3.56, 5.45], [2.1, 4.33, 8.32], [9.67, 12.31, 1.68], [13.82, 0.59, 6.18]]}}, "density": {"method": "The volume that VASP's r²SCAN+rVV10 gave after the learned potential's quench.", "known_error": "It was about 4% under the measured density in 32 chalcogenide glasses and films.", "g_per_cm3": 5.09}, "thermal_conductivity": {"method": "Calculated by the harmonic theory of Allen and Feldman, in r²SCAN+rVV10 without spin, by our plane-wave PAW DFT code. That relaxed the cell's atoms again at its volume, to 0.003 eV/Å, and found its force constants by perturbation theory, at 300 eV and Γ. They were interpolated to 4×4×4 wavevectors, with the long-ranged forces of the Born charges. A mode's diffusivity sums its couplings to the others by the heat flux, and we gave that sum's delta function a Gaussian's standard deviation of 0.35 meV, which is four spacings of the lower half of the modes. The modes have Bose–Einstein statistics, and the structure is frozen at every temperature. Anharmonicity, the long free paths of sound waves, any electrons' heat and a film's interfaces are left out.", "known_error": "It usually reads low, and it failed its check on changes. For about 35 chalcogenide glasses and films at room temperature, it gave a median of about 0.75 of the measured value, and 0.6 to 1.15 for eight in ten. Most bulk selenides read about 0.7, as did Ge₂Sb₂Te₅, the best-measured film, while one laboratory's films and two Te-rich glasses mostly read high. It followed the changes among bulk Ge–Ga–Se glasses, but among like tellurides it did worse than assuming none. Other temperatures are unchecked, and many such glasses soften or crystallise below 600 K.", "at_300_k_w_per_m_k": 0.156, "along_x_y_and_z_at_300_k_w_per_m_k": [0.14, 0.157, 0.171], "by_temperature_w_per_m_k": {"100 K": 0.141, "150 K": 0.15, "200 K": 0.153, "250 K": 0.155, "300 K": 0.156, "400 K": 0.157, "500 K": 0.158, "600 K": 0.158}}, "dielectric_response": {"method": "Perturbation theory in r²SCAN+rVV10 by our DFT code, on one shifted k-point, with the ions' part from the harmonic modes at Γ. One soft mode can dominate that part in a cell.", "known_error": "These weren't checked against measurements, and defect levels in a quenched cell's gap can inflate them. In 99 chalcogenide cells the electronic constant was a median 6% above that of a method in VASP, and the static one 9%. In this cell, the program warned that the k-points may be too few for this response.", "electronic_dielectric_constant": 11.2, "static_dielectric_constant": 25.3, "mean_born_charges_e": {"Ge": 2.32, "Sb": 2.05, "Se": -2.05}}, "run_times": ["r²SCAN+rVV10 relaxation, perturbation theory with a field and Allen–Feldman sums in our DFT code (100 atoms): 1,079 s on 16 vCPUs (AMD EPYC)."]}